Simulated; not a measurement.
{"formula": "Sr8P5Cl", "space_group": "I-4", "property": "effective masses", "method": {"name": "r²SCAN+rVV10 without spin–orbit coupling or phonons, as the bare bands' conductivity masses, averaged over each edge's carriers at 300 K", "program": "The DFT code and BoltzTraP2 26.3.1", "known_error": "In our tests against HSE06 with spin–orbit coupling, r²SCAN's mean masses were 8% off for the electrons of 12 semiconductors and 13% off for the holes of nine, which were mostly too light."}, "notes": ["A carrier's mass is the harmonic mean over directions.", "The distance to the next band is the least at one k-point, among the states within 0.1 eV of the edge.", "Spin–orbit coupling splits a degenerate valence top, and can make the holes' density-of-states mass lighter.", "The remaining notes are on the crystal's structure and ground state.", "The gap in r²SCAN+rVV10 is typically 20 to 30% too narrow, by our tests."], "structure": {"cell": {"a": 9.237, "c": 9.225}, "sites": [["Sr", "8g", 0.0693, 0.3103, 0.931], ["Sr", "8g", 0.0715, 0.173, 0.3075], ["P", "2a", 0, 0, 0], ["P", "8g", 0.1326, 0.2479, 0.6202], ["Cl", "2c", 0, 0.5, 0.25]], "relaxed_in": "r²SCAN+rVV10", "starting_structure": "a calculated one from the Alexandria database"}, "values": {"electron_mass_mₑ": 0.58, "electron_masses_by_direction_mₑ": {"in the ab plane": 1.5, "along c": 0.26}, "electron_density_of_states_mass_mₑ": 0.74, "effective_density_of_conduction_states_at_300_K_per_cm3": 1.6e+19, "conduction_bottom_at": "Γ", "distance_to_the_next_conduction_band_eV": 0.15, "hole_mass_mₑ": 1.0, "hole_masses_by_direction_mₑ": {"in the ab plane": 0.91, "along c": 1.2}, "hole_density_of_states_mass_mₑ": 1.7, "effective_density_of_valence_states_at_300_K_per_cm3": 5.4e+19, "valence_top_at": "Γ", "distance_to_the_next_valence_band_eV": 0.0}, "ground_state": {"method": "r²SCAN+rVV10", "program": "dft", "energy_above_hull_meV_per_atom": 0, "magnetic_order": "none"}, "notes_on_the_results": {"notes": ["Two bands meet at the valence top, to within 5 meV."]}, "run_times": {"this_property": ["r²SCAN+rVV10 single point with band energies, 6 runs (14 atoms, 3×3×3 k-mesh): from 6 s (bands at 32 k-points) to 28 s (bands at 150 k-points) on 16 vCPUs, summing to 2.0 min.", "BoltzTraP2, band interpolation and Boltzmann transport (14 atoms, 7 bands, 506 irreducible k-points): 15 s on 4 vCPUs (AMD EPYC).", "Together these used 33 vCPU-minutes."]}}